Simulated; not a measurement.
{"material": "amorphous Fe₆₄Co₁₈B₁₀P₈", "nominal_atomic_percent": {"B": 10.0, "Co": 18.0, "Fe": 64.0, "P": 8.0}, "how_its_cells_were_made": "The learned potential PET-OMat-S 1.0 cooled 4 melts of about 100 atoms (starting temperature 2500 to 2800 K) at 68 to 78 K/ps, with its pressure corrected to DFT's, to 45% of their starting temperature, and then to 300 K in a few ps. VASP, in r²SCAN at one k-point, with collinear spin from a ferromagnetic start, then relaxed each glass's atoms and volume at 0 K. So fast a quench leaves more disorder than a real glass has, and the composition may really crystallise or unmix.", "cell": "Number 4 of 4. One cell's values scatter about the glass's.", "atoms_in_the_cell": {"B": 10, "Co": 18, "Fe": 64, "P": 8}, "structure": {"method": "A learned potential's quench, relaxed in r²SCAN by VASP.", "cubic_cell_side_angstrom": 10.346, "positions_angstrom": {"B": [[9.47, 8.18, 7.98], [3.9, 3.5, 9.79], [6.38, 8.26, 6.42], [8.6, 2.94, 5.83], [8.56, 5.06, 3.15], [7.26, 4.41, 0.59], [6.13, 5.6, 4.43], [7.01, 0.74, 8.72], [8.48, 10.16, 5.6], [0.7, 5.49, 8.09]], "Co": [[9.18, 6.14, 7.58], [1.17, 0.55, 0.73], [4.13, 3.41, 7.83], [5.83, 6.05, 1.0], [1.39, 8.24, 0.87], [0.17, 1.03, 8.81], [8.23, 2.38, 9.39], [4.57, 2.37, 5.5], [4.43, 5.08, 5.64], [8.68, 9.83, 9.04], [2.7, 5.69, 7.38], [1.64, 6.53, 9.56], [9.57, 7.33, 9.89], [5.06, 9.29, 0.43], [7.17, 9.98, 7.01], [9.7, 1.27, 4.98], [5.5, 8.16, 2.53], [0.96, 7.58, 7.24]], "Fe": [[9.27, 9.37, 3.91], [9.52, 9.54, 1.07], [2.11, 1.81, 4.55], [3.84, 3.2, 3.23], [1.06, 9.59, 2.95], [7.72, 6.92, 3.71], [10.16, 9.7, 6.72], [7.41, 8.05, 0.41], [5.25, 9.65, 8.41], [6.79, 9.31, 4.57], [7.06, 0.17, 0.38], [7.89, 4.0, 7.51], [2.41, 5.06, 4.35], [2.32, 1.94, 8.74], [3.08, 10.19, 9.94], [3.59, 7.23, 0.83], [9.83, 7.56, 2.3], [2.45, 9.86, 7.49], [4.67, 9.69, 6.04], [0.69, 5.54, 6.01], [1.95, 4.24, 9.19], [2.9, 2.35, 0.71], [8.39, 5.94, 1.25], [6.99, 2.42, 1.27], [0.04, 1.53, 2.73], [0.1, 5.46, 3.42], [2.14, 7.2, 3.0], [2.97, 4.88, 1.11], [6.95, 6.17, 6.3], [7.95, 0.84, 2.83], [1.08, 1.39, 6.66], [8.58, 7.94, 5.99], [0.5, 2.84, 0.07], [7.15, 5.81, 9.19], [6.7, 4.55, 2.78], [6.11, 3.69, 9.43], [7.42, 7.95, 8.25], [6.53, 3.77, 5.31], [5.01, 7.06, 7.39], [3.24, 7.97, 8.71], [4.5, 5.82, 3.03], [1.9, 9.61, 5.19], [0.76, 9.09, 9.15], [8.77, 5.0, 5.29], [2.94, 7.35, 5.74], [4.25, 5.53, 9.33], [0.64, 5.6, 1.09], [5.04, 3.73, 1.19], [5.33, 7.37, 4.91], [9.13, 3.68, 1.59], [5.06, 1.56, 9.62], [3.25, 9.42, 1.98], [0.37, 7.59, 4.72], [7.02, 1.3, 5.18], [1.43, 3.53, 2.54], [0.33, 3.39, 4.93], [8.69, 1.41, 7.25], [9.45, 4.77, 9.57], [4.9, 1.1, 1.65], [2.38, 3.49, 6.34], [4.35, 0.6, 3.95], [8.41, 3.02, 3.75], [10.25, 3.49, 7.52], [6.27, 2.1, 7.39]], "P": [[5.47, 7.51, 9.6], [5.73, 4.75, 7.47], [9.14, 1.36, 0.75], [7.59, 8.96, 2.41], [3.83, 8.7, 4.02], [4.03, 1.2, 7.36], [6.05, 2.35, 3.4], [2.53, 1.15, 2.49]]}}, "density": {"method": "The volume that VASP's r²SCAN gave after the learned potential's quench.", "known_error": "Against 31 measured amorphous metals it was 3% high on average, and its root-mean-square error in a change was 9%.", "g_per_cm3": 7.48}}